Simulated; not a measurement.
{"formula": "Sr2Bi2Ti2OF2", "space_group": "I4/mmm", "property": "dilute substitutional solute", "of": {"solute": "Se"}, "method": {"name": "r²SCAN supercell, relaxed in a fixed cell and corrected for its strain", "program": "dft", "known_error": "In pure non-magnetic metals, plain r²SCAN missed 22 measured heats of solution by 0.13 eV on average and up to 0.5, 32 changes of volume by 0.6 Å³ and up to 3.8, with transition metals' the worst, and 18 bindings with a vacancy by 0.07 eV and up to 0.2, and all three heats at saturation were 0.3 to 0.7 eV too high; no compound was checked; no magnet was checked in this functional."}, "notes": ["The values leave out spin–orbit coupling.", "The remaining notes are on the crystal's structure and ground state.", "Without a U, r²SCAN can turn an insulating oxide or halide with moments into a metal.", "r²SCAN can give a metal moments that are too large, or that the real one lacks, and can choose the wrong order."], "caution": "Some of these results are doubtful; see the notes after them.", "values": {"replaces": "Bi", "heat_of_solution_from_its_element_eV": -2.16, "chemical_potential_of_the_replaced_atom_for_that_heat_from_its_element_eV": -0.5, "heat_of_solution_at_saturation_eV": 0.69, "change_of_volume_Å3_per_solute_atom": -6.2}, "structure": {"cell": {"a": 4.135, "c": 21.483}, "sites": [["Sr", "4e", 0, 0, 0.1856], ["Bi", "4e", 0, 0, 0.4022], ["Ti", "4c", 0, 0.5, 0], ["O", "2a", 0, 0, 0], ["F", "4d", 0, 0.5, 0.25]], "relaxed_in": "r²SCAN", "starting_structure": "a calculated one from the Materials Project"}, "ground_state": {"method": "r²SCAN", "program": "dft", "energy_above_hull_meV_per_atom": 0, "magnetic_order": "antiferromagnetic"}, "notes_on_the_results": {"notes": ["One atom of Se took the place of one of Bi or O or F or Sr or Ti in an antiferromagnetic supercell of 72 atoms that repeats every 11.7 Å, and the atoms were relaxed in the fixed cell. Each of nine unlike sites was calculated.", "Its heat of solution on Bi is −2.16 eV, counted from trigonal Se (space group P3_121), so dissolving it gives off heat. That is for the growth of the host that favours the solute most, with a chemical potential, counted from the element at 0 K, of −0.50 eV for Bi, in equilibrium with solid Sr₃BiF₄ from our own calculations, solid Sr₄Bi₃ (structure by analogy) and solid Ti₂O from the Materials Project. The heat would be −2.16 eV on Bi, −1.41 eV on O, −0.26 eV on F, −0.26 eV on F, 1.64 eV on Sr, 1.65 eV on Sr, 2.43 eV on Ti and 2.61 eV on Ti, in the growth that favours each. So those differences needn't be site preferences. The Se prefers the site of Bi to that of O by 0.81 eV where the host is grown poorest in Bi, the site of Bi to that of O by 0.73 eV where it is poorest in O, the site of Bi to that of O by 0.90 eV where it is poorest in F, the site of Bi to that of O by 0.83 eV where it is poorest in Sr, and the site of Bi to that of O by 1.14 eV where it is poorest in Ti. At saturation the heat on Bi is 0.69 eV, with chemical potentials, counted from the elements at 0 K, of −2.36 eV for Se and 0.00 eV for Bi, in equilibrium with solid TiO from the Materials Project, solid SrTi₃Bi₄ (structure by analogy), solid SrF₂ from the Materials Project and solid SrSe from the Materials Project. That heat depends on how stable solid SrTi₃Bi₄ really is, for which only a predicted structure was used. The higher the heat at saturation, the less dissolves.", "With the Se on Bi, relaxing moves the nearest atoms: 4 Ti by under 0.01 Å on average. The Se ends 0.26 Å off the site, and as nearest neighbours has 4 Ti at 2.74 to 2.79 Å. By the cell's stress and the host's bulk modulus, each atom of Se would shrink the crystal by 6.2 Å³, or 30% of a mean atom's volume. The Se itself has next to no moment. The cell has a net moment of 0.49 μB.", "On Bi the Se would change the volume by −6.2 Å³, and has 4 Ti at 2.74 to 2.79 Å. On O it would change the volume by +33.6 Å³, ends 0.82 Å off the site, and has 4 Ti at 2.47 Å. On F it would change the volume by +23.9 Å³, and has 4 Sr at 2.75 Å and 4 F at 3.10 Å. On F it would change the volume by +23.9 Å³, and has 4 Sr at 2.75 Å and 4 F at 3.10 Å. On Sr it would change the volume by +15.5 Å³, ends 1.77 Å off the site, and has 1 Ti at 2.57 Å, 2 Bi at 2.74 Å and 1 Sr at 3.03 Å. On Ti it would change the volume by +19.0 Å³, and has 2 Ti at 2.52 Å, 2 O at 2.60 Å and 2 Bi at 2.83 Å.", "With the Se on Ti, a check fails. It changes the moments of atoms over 5.1 Å away by up to 0.8 μB, so the supercell has left the crystal's magnetic state. That bears only on a much dearer site's figure.", "No site between the atoms was calculated. Each cell was relaxed again after the Se had been pushed 0.3 Å off its place, so that no symmetry could hold it. That gained no more than 0.02 eV. A lower form may still have been missed. Zero-point motion and the entropy of vibrations are left out.", "Only the neutral solute was calculated. The host's bands only touch or overlap slightly, so the real crystal may have a gap, and a charged solute may then cost less.", "The remaining notes are on the crystal's structure and ground state.", "In its magnetic order, a distortion strains the crystal by up to 0.8% and shifts atoms by up to 0.06 Å, which is averaged out in the structure that is given.", "Spin–orbit coupling takes the ground state's density of states at the Fermi level from 0.06 to 0.01 per eV per atom."]}, "run_times": {"this_property": ["Choice of a supercell: 2 s on 16 vCPUs (AMD EPYC).", "r²SCAN single point, 3 runs (18 atoms, 480 k-points, spin-polarised): 2.4 to 3.1 min each on 16 vCPUs (AMD EPYC), summing to 8.2 min.", "r²SCAN single point, 9 runs (72 atoms, 120 k-points, spin-polarised): 8.0 to 28 min each on 32 vCPUs, summing to 2.1 h.", "r²SCAN relaxation in a fixed cell, 27 runs (72 atoms, 18 k-points, spin-polarised): from 2.4 min (5 steps) to 21 min (21 steps) on 16 vCPUs (AMD EPYC), summing to 2.5 h.", "Together these used 110 vCPU-hours.", "Its runs, timed or not, include those on the perfect crystal, but not any shared ones behind its elements' energies and its competing phases."]}}